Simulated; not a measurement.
{"formula": "SrTa2V2O11", "space_group": "Cm", "property": "relaxed structure and formation energy", "method": {"name": "r²SCAN", "program": "dft", "known_error": "On oxides and halides in our tests, it missed measured formation enthalpies by 0.07 eV per atom and volumes by 1% on average. Its competing phases and elements may have used one too. Put on one zero, their energies agreed within 0.13 meV per atom in nine of ten, but about one magnetic run in fifty ended in another state."}, "notes": ["A learned potential took the relaxation's first steps, and DFT finished it. No distortion of lower symmetry was looked for, except any that an order of spins or orbitals brings, so the crystal may be unstable against one.", "The values with spin–orbit coupling rest on a further run, with no atom moved. All the others leave it out.", "The hull is built from a list of measured and predicted phases of these elements, in the same method. Most of those were relaxed by a learned potential and then loosely by DFT, which in a few left the potential's cell as it was.", "In our tests the cohesive energies of 22 transition metals missed by 0.4 eV per atom on average, and a compound carries its elements' errors in proportion.", "A label such as Ta1 counts that element's sites, in the structure's order.", "The formation energy is relative to fcc Sr (ferromagnetic in r²SCAN, unlike the real metal; the moments lower that metal by about 8 meV per Sr atom), bcc Ta, bcc V and O₂ molecules.", "Our list of phases has no other structure of this formula, so none was compared.", "In our tests on thirteen oxides of pentavalent V, the gap in r²SCAN was from 13% narrower than the measured one to 30% wider, and more often wider."], "values": {"formation_energy_eV_per_atom": -2.97, "energy_above_hull_meV_per_atom": 0, "cohesive_energy_eV_per_atom": 6.61, "band_gap_eV": 3.17, "gap_is_direct": true, "least_direct_gap_eV": 3.17, "density_g_per_cm3": 5.09, "volume_Å3_per_atom": 14.84, "magnetic_order": "none", "formation_energy_with_spin_orbit_eV_per_atom": -2.968, "band_gap_with_spin_orbit_eV": 3.1, "least_direct_gap_with_spin_orbit_eV": 3.1, "dimensions_of_bonding": 3, "is_polar": true, "nearest_neighbours_Å": {"V–O": 1.63, "Ta–O": 1.9, "Sr–O": 2.58}, "neighbours": {"Sr": "9 O at 2.58 to 2.94 Å", "Ta1 and Ta2": "6 O at 1.90 to 2.06 Å [TaO₆ octahedron, angles 81 to 94°]", "V1 and V2": "4 O at 1.63 to 1.75 Å [VO₄ tetrahedron, angles 105 to 112°]", "O1, O4, O7 and O8": "1 V at 1.72 to 1.75 Å, 1 Ta at 2.05 to 2.06 Å (V–O–Ta 138 to 175°) and 1 Sr at 2.59 to 2.78 Å", "O2": "1 V at 1.64 Å and 1 Sr at 2.58 Å", "O3": "1 V at 1.63 Å and 2 Sr at 2.94 Å", "O5 and O6": "2 Ta at 1.90 Å (161 to 167° apart)"}, "shortest_distances_of_other_pairs_Å": {"Sr–V": 3.35, "Sr–Ta": 3.51, "Ta–V": 3.56, "Ta–Ta": 3.74}, "lowest_mixture_of_other_formulas": [{"formula": "TaVO5", "space_group": "Pnma", "share_of_atoms": 0.583, "formation_energy_eV_per_atom": -2.834, "structure_is_from": "the Materials Project"}, {"formula": "Sr2V2O7", "space_group": "P-1", "share_of_atoms": 0.229, "formation_energy_eV_per_atom": -3.033, "structure_is_from": "the Materials Project"}, {"formula": "SrTa2O6", "space_group": "Pnma", "share_of_atoms": 0.188, "formation_energy_eV_per_atom": -3.296, "structure_is_from": "the Materials Project"}], "energy_above_that_mixture_meV_per_atom": -4}, "structure": {"cell": {"a": 9.527, "b": 5.549, "c": 9.514, "beta": 109.22}, "sites": [["Sr", "2a", 0, 0, 0], ["Ta", "2a", 0.0859, 0, 0.3893], ["Ta", "2a", 0.8267, 0, 0.6119], ["V", "2a", 0.3656, 0, 0.1852], ["V", "2a", 0.5732, 0, 0.8155], ["O", "2a", 0.2314, 0, 0.2703], ["O", "2a", 0.2725, 0, 1.0067], ["O", "2a", 0.5995, 0, -0.0059], ["O", "2a", 0.746, 0, 0.7883], ["O", "2a", 0.9286, 0, 0.4703], ["O", "4b", 0.1931, 0.2504, 0.5156], ["O", "4b", 0.4743, 0.2596, 0.2268], ["O", "4b", 0.4739, 0.2594, 0.7453]], "relaxed_in": "r²SCAN", "before_relaxation": {"source": "a calculated one from the Open Quantum Materials Database", "space_group": "Cm", "cell": {"a": 9.545, "b": 5.549, "c": 9.421, "beta": 109.63}, "sites": [["Sr", "2a", 0, 0, 0], ["Ta", "2a", 0.0836, 0, 0.3875], ["Ta", "2a", 0.8269, 0, 0.6147], ["V", "2a", 0.3615, 0, 0.1775], ["V", "2a", 0.5763, 0, 0.8235], ["O", "2a", 0.227, 0, 0.2653], ["O", "2a", 0.2664, 0, 0.9931], ["O", "2a", 0.6049, 0, 0.0077], ["O", "2a", 0.7486, 0, 0.794], ["O", "2a", 0.9268, 0, 0.47], ["O", "4b", 0.192, 0.2498, 0.5159], ["O", "4b", 0.4703, 0.2625, 0.221], ["O", "4b", 0.4734, 0.2592, 0.7499]]}}, "notes_on_the_results": {"notes": ["Through its 9 O, Sr shares faces with 2 Ta, edges with 3 V, and corners with 2 Sr and 3 V. Through its 6 O, each Ta shares a face with 1 Sr, and corners with 3 Ta (Ta–O–Ta 161 to 167°) and 3 V. Through its 4 O, V1 shares an edge with 1 Sr, and corners with 2 Sr and 3 Ta. Through its 4 O, V2 shares edges with 2 Sr, and corners with 1 Sr and 3 Ta.", "The relaxed crystal is itself among the listed phases, one from OQMD.", "No moments survive from a start with parallel spins.", "The band gap is direct, at Γ."]}, "run_times": {"relaxation_and_ground_state": ["r²SCAN single point, 2 runs (16 atoms): 11 s (24 k-points) and 19 s (32 k-points, spin-polarised) on 4 vCPUs (AMD EPYC).", "r²SCAN single point (16 atoms, 192 k-points): 13 s on 16 vCPUs (AMD EPYC).", "r²SCAN relaxation (16 atoms, 32 k-points, 8 steps): 25 s on 4 vCPUs (AMD EPYC).", "r²SCAN single point with band energies (16 atoms, 32 k-points, bands at 78 k-points): 10 s on 16 vCPUs (AMD EPYC).", "r²SCAN single point with band energies (16 atoms, 32 k-points, bands at 5 k-points): 11 s on 4 vCPUs (AMD EPYC).", "r²SCAN+SOC single point with band energies (16 atoms, 24 k-points, bands at 9 k-points): 13 s on 16 vCPUs (AMD EPYC).", "Together these used 14 vCPU-minutes."]}}